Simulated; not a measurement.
{"step": "cyclo[CH(O)CHCHCHCH]* → (Cp)* + O*", "covered_by": "O*, 10 in the cell, or 9.9 a nm²", "abbreviations": {"Cp": "cyclopentadienyl, C5H5"}, "face": "Rh(111)", "about": "Part of a network of reactions for the thermal atomic layer deposition of Rh on itself. The slab was cut from the crystal at rev-vdW-DF2's lattice (a = 3.811 Å), and is 6.6 Å thick, with its lowest 50% of atoms held. In rev-vdW-DF2's tests of this slab with Cl, CO and an adatom, a finer k-mesh than the energies' moved an energy of adsorption by up to 0.01 eV (0.6%), a wider cell (where the site was the same) by 0.04 eV (2.1%), and more held layers by 0.06 eV (3.0%), where the percentages are of those energies' mean size. The clean slab has no moment in rev-vdW-DF2, but r²SCAN+rVV10 has a magnetic state that is 3 meV an atom lower, which isn't used.", "method": "Plane-wave PAW DFT in our DFT code. rev-vdW-DF2 made the structures and vibrations, from starts that learned potentials proposed, and r²SCAN+rVV10, optB88-vdW and RPBE are single points on those structures. optB88-vdW is close kin to rev-vdW-DF2, so their agreement shows little. RPBE has no dispersion, so it binds large fragments too weakly, to the slab and to each other. A star marks what is adsorbed. Energies are electronic, with no zero-point energy unless they say so. PET-MAD ran with D3 dispersion. The slab is Rh64, with its lowest 32 atoms held, in a cell of 1.01 nm² by 22.5 Å, with a dipole correction. Its k-mesh is 2×2 shifted for structures and 3×3 shifted for energies, which are extrapolated from a Gaussian smearing of 0.2 eV. Each energy had a search for lower electronic states. rev-vdW-DF2's also tested for a magnet, and the other methods have spin only where it found one. In a bond or a structure the slab's atoms are marked (s) and the layer's (l), and z is from the slab's highest atom under the layer alone. Atoms count as bonded within 1.22 times the sum of their covalent radii plus 0.1 Å, and hollows of different stacking aren't told apart. Wavenumbers are with the slab held still, so by the reduced mass the stretch of a bond to one of its atoms is too low, by up to about half where that atom is much the lighter. The layer is held still too, so the stretch of a heavy atom's bond to one of its light atoms can be several times too low. The layer's copies are spectators, and whatever the equation names is added to them. Every structure has that same count, which stay whole on the slab but are arranged anew, and its energy is taken against the layer alone, as its own search arranged it, which needn't be the lowest way. What is added can squeeze the spectators into the rest of a small cell, which can cost more than on a wide face at this coverage. Only a metal atom that is added, bare or in a complex, may bond to spectators, and not if one of its ligands is their like. Any other bond to one counts as another species, and so as another step. Whether such a layer would form, or last at a process's temperature, isn't tested here. Each reactant and product is at its lowest found, in a cell of its own with the whole layer.", "the_layer_alone_in_rev-vdW-DF2": {"copies_by_their_bonds": {"O to 3 Rh": 10}}, "search": "The learned potential PET-MAD began 18 scans and 40 guesses with the bonds half made, tried tops in 112 further arrangements of the spectators, and refined the lowest. DFT tried 3 of its lowest paths, and a lower one may exist. Moves between sites, of the spectators too, are taken to be faster than the step.", "known_errors": ["Against 15 barriers of small molecules on Ru, Rh, Ir and NiAl, derived from measurements (three are those of functionals that match molecular beams, one of them RPBE), the mean absolute error was 0.41 eV (46% of the mean size) in rev-vdW-DF2, 0.50 (55%) in r²SCAN+rVV10, 0.35 (39%) in optB88-vdW and 0.16 (18%) in RPBE. On average rev-vdW-DF2 put the 7 from the gas 0.56 eV (77%) too low, the 5 splittings on the surface 0.29 eV (31%) too low and the 3 recombinations 0.28 eV (22%) too high. In rev-vdW-DF2, 29 differences between them of over 0.2 eV (0.87 on average) were 58% off, and 86% had the right sign. So rev-vdW-DF2 missed our pass mark (0.2 eV and 25%, with differences under 50% off and 85% right in sign). RPBE met it. Trends between faces are barely tested. No measured case had a halogen, a precursor or a large ligand, or was on Mo or a silicide.", "That check is of clean faces. Among spectators only two values were checked, water's binding among O on Ru and CO's barrier to burning among O on Rh (with 0.44 of a layer, against the measured 0.5), and the mean absolute error was 0.18 eV (20% of the mean size) in rev-vdW-DF2, 0.33 (37%) in r²SCAN+rVV10, 0.18 (21%) in optB88-vdW and 0.27 (30%) in RPBE. These are too few for a pass.", "A lower arrangement may exist. A fragment that is no step's reactant has seldom had such a start.", "Of 161 random states and tops on covered faces, a search twice as long from another seed found one lower by over 0.1 eV for 29 (18%), by 1.12 eV at most, and only a higher one for 25. It found one for 1 of the 2 that had none.", "In 14 random cases with no spin in the narrower cells, VASP's r²SCAN+rVV10 gave the saddles' heights over their two ends within 0.008 eV of this program's on average (1.0% of their mean size), and 0.04 eV at worst."], "outcome": "The top is a saddle that was converged on DFT's forces, with a negative curvature along its mode. DFT relaxations from its two sides gave the structures before and after it. Those could stop at 0.05 eV/Å, so either may be a shelf and no true minimum.", "top_above_the_reactants_eV": {"covered": {"rev-vdW-DF2": 1.23, "r²SCAN+rVV10": 1.33, "optB88-vdW": 1.22, "RPBE": 1.26, "range": "0.11 eV, 9% of their mean size (0.11 eV without RPBE)"}, "clean": {"rev-vdW-DF2": 0.56, "r²SCAN+rVV10": 0.57, "optB88-vdW": 0.56, "RPBE": 0.66}}, "top_above_the_products_eV": {"covered": {"rev-vdW-DF2": 1.67, "r²SCAN+rVV10": 1.98, "optB88-vdW": 1.57, "RPBE": 1.47, "range": "0.51 eV, 30% of their mean size (0.41 eV without RPBE)"}, "clean": {"rev-vdW-DF2": 1.55, "r²SCAN+rVV10": 1.67, "optB88-vdW": 1.53, "RPBE": 1.61}}, "reaction_energy_eV": {"covered": {"rev-vdW-DF2": -0.44, "r²SCAN+rVV10": -0.65, "optB88-vdW": -0.36, "RPBE": -0.22, "range": "0.43 eV, 103% of their mean size (0.29 eV without RPBE)", "signs": "agree"}, "clean": {"rev-vdW-DF2": -0.99, "r²SCAN+rVV10": -1.1, "optB88-vdW": -0.97, "RPBE": -0.95}}, "rise_of_the_top_from_the_clean_face_eV": {"rev-vdW-DF2": 2.64, "r²SCAN+rVV10": 2.62, "optB88-vdW": 2.59, "RPBE": 2.96, "range": "0.37 eV, 14% of their mean size (0.05 eV without RPBE)", "signs": "agree"}, "rates": {"about": "By transition-state theory, at kT/h over the highest in free energy of the top and the two sides, with no tunnelling, diffusion or count of equivalent paths. Where two fragments meet, a constant is per site, and is to be multiplied by both coverages. The adsorbate's atoms vibrate harmonically on a rigid slab, with imaginary modes and those under 50 cm⁻¹ raised to that, which understates the entropy of what is loosely bound. They leave out the layer's own vibrations and the entropy of its arrangements.", "°C": [200, 300, 400], "forward": {"rev-vdW-DF2_zero_point_change_to_the_top_eV": -0.09, "rev-vdW-DF2_prefactor_over_the_top_at_300_°C_per_s": "3.3e+13", "log10_rate_constant_per_s": {"rev-vdW-DF2": [1.4, 3.6, 5.1], "r²SCAN+rVV10": [0.3, 2.7, 4.4], "optB88-vdW": [1.5, 3.7, 5.2], "RPBE": [1.0, 3.3, 4.9], "range": [1.2, 1.0, 0.8], "range_without_RPBE": [1.2, 1.0, 0.8]}}, "backward": {"rev-vdW-DF2_zero_point_change_to_the_top_eV": -0.06, "rev-vdW-DF2_prefactor_over_the_top_at_300_°C_per_s": "1.7e+13", "log10_rate_constant_per_s": {"rev-vdW-DF2": [-4.0, -0.9, 1.2], "r²SCAN+rVV10": [-7.3, -3.7, -1.1], "optB88-vdW": [-3.0, -0.1, 1.9], "RPBE": [-1.9, 0.8, 2.7], "range": [5.4, 4.5, 3.8], "range_without_RPBE": [4.3, 3.6, 3.0]}}}, "in_rev-vdW-DF2": {"apart": {"cyclo[CH(O)CHCHCHCH]*": "O to 1 Rh; C to 1 Rh (×4)", "(Cp)*": "C to 1 Rh (×5)", "O*": "O to 3 Rh"}, "along_the_path": {"before": {"eV_against_the_top_on_the_structures_mesh": -0.98, "parting_O1–C2_Å": 1.42, "bonded": "O to 2 Rh; C to 1 Rh (×4)"}, "top": {"eV_against_the_top_on_the_structures_mesh": 0.0, "parting_O1–C2_Å": 2.02, "bonded": "O to 2 Rh; C to 1 Rh (×3)"}, "after": {"eV_against_the_top_on_the_structures_mesh": -0.93, "parting_O1–C2_Å": 2.72, "bonded": "O to 3 Rh; C to 1 Rh (×5)"}}, "at_the_top": {"bonds_to_the_slab_Å": {"O1–Rh(s)": [1.97, 2.0], "C6–Rh(s)": [2.35], "C8–Rh(s)": [2.19], "C10–Rh(s)": [2.2]}, "own_bonds_Å": {"C2–C4": 1.43, "C4–C6": 1.4, "C6–C8": 1.48, "C2–C10": 1.46, "C8–C10": 1.48}, "bader_charge_e": -0.38, "bader_charges_e": {"O1": -0.69, "C2": 0.08, "C4": 0.0, "C6": -0.09, "C8": -0.09, "C10": -0.1}, "work_function_eV": {"the_layer_alone": 6.58, "with_it": 5.4}, "wavenumbers_cm-1": "381i 94 117 139 210 272 317 412 463 556 576 747 772 801 855 880 898 946 959 969 1028 1045 1074 1203 1264 1292 1362 1392 2989 3078 3088 3107 3143", "to_the_nearest_spectators_Å": ["H11–O(l) 2.15", "H9–O(l) 2.15", "H7–O(l) 2.29"], "structure_Å": "O1 0.00 0.00 1.37; C2 -1.54 -0.37 2.62; H3 -0.73 -0.60 3.31; C4 -2.31 0.84 2.68; H5 -1.95 1.78 3.09; C6 -3.60 0.61 2.18; H7 -4.44 1.27 2.37; C8 -3.76 -0.84 1.92; H9 -4.55 -1.37 2.47; C10 -2.38 -1.40 2.02; H11 -2.23 -2.44 2.30; Rh(s) 0.50 -1.26 -0.10; Rh(s) -0.76 0.96 -0.18; Rh(s) -3.41 1.01 -0.13; Rh(s) -4.65 -1.24 -0.04; Rh(s) -2.10 -1.31 -0.17; O(l) -2.07 -4.26 1.16; O(l) -6.06 -2.04 1.10; O(l) -5.95 2.50 1.17"}}, "run_times": ["a search for a fragment's layers with the learned potential PET-MAD (84 atoms): 712 s on 16 vCPUs (AMD EPYC).", "anneals by molecular dynamics, and relaxations with a learned potential, and not DFT (74 atoms): 93 s on one shared H100.", "relaxations with a learned potential, and not DFT (74 atoms): 2 s on one shared H100.", "rev-vdW-DF2 relaxation of a slab in our DFT code, 5 runs (74 atoms): 32 to 68 s each on 16 vCPUs (AMD EPYC).", "rev-vdW-DF2 single point on a slab in our DFT code, with a search for lower electronic states, 3 runs (74 to 85 atoms): 22 to 1,161 s each on 16 vCPUs (AMD EPYC, Intel Xeon).", "a search for a fragment's poses with the learned potential PET-MAD (75 atoms): 420 s on 16 vCPUs (AMD EPYC).", "a search for a step's saddles with the learned potential PET-MAD, 2 runs (75 to 85 atoms): 898 to 1,779 s each on 16 vCPUs (AMD EPYC, Intel Xeon).", "a search for a fragment's poses among spectators with the learned potential PET-MAD (85 atoms): 580 s on 16 vCPUs (Intel Xeon).", "rev-vdW-DF2 search for a saddle and its ends in our DFT code, with the learned potential PET-MAD choosing the steps (85 atoms): 737 s on 16 vCPUs (AMD EPYC).", "r²SCAN+rVV10 single point on a slab in our DFT code, with a search for lower electronic states, 2 runs (74 to 85 atoms): 106 to 250 s each on 16 vCPUs (AMD EPYC).", "optB88-vdW single point on a slab in our DFT code, with a search for lower electronic states, 2 runs (74 to 85 atoms): 52 to 90 s each on 16 vCPUs (AMD EPYC).", "RPBE single point on a slab in our DFT code, with a search for lower electronic states, 2 runs (74 to 85 atoms): 33 to 38 s each on 16 vCPUs (AMD EPYC).", "rev-vdW-DF2 force constants of an adsorbate by finite differences in our DFT code, 2 runs (85 atoms): 750 to 1,272 s each on 16 vCPUs (AMD EPYC, Intel Xeon)."]}